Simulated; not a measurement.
{"formula": "SrAu2S4", "space_group": "I4_1/a", "property": "band gap under pressure", "method": {"name": "r²SCAN, from cells of slightly less and more volume with the shape and atoms relaxed, at 0 K", "program": "dft", "known_error": "In our tests of r²SCAN on nine mostly stiff crystals without moments, the gap's dE/d ln V was on average 1.0 eV from the measured one and its dE/dP 7 meV per GPa, though a soft crystal's error per GPa can be many times that."}, "notes": ["The slopes leave out spin–orbit coupling, which can change them."], "structure": {"origin_choice": 2, "cell": {"a": 7.261, "c": 12.067}, "sites": [["Sr", "4a", 0, 0.25, 0.125], ["Au", "8d", 0, 0, 0.5], ["S", "16f", 0.1467, 0.0317, 0.3251]], "relaxed_in": "r²SCAN", "starting_structure": "a guess, made by putting other elements into another crystal's structure, and relaxing or resizing it with learned potentials"}, "values": {"gap_slope_with_pressure_meV_per_GPa": 22.4, "gap_slope_with_log_volume_eV": -1.21, "least_direct_gap_slope_with_log_volume_eV": -2.48, "hydrostatic_bulk_modulus_GPa": 54.0}, "ground_state": {"method": "r²SCAN", "program": "dft", "energy_above_hull_meV_per_atom": 0, "band_gap_eV": 0.94, "band_gap_with_spin_orbit_eV": 0.96, "magnetic_order": "none"}, "notes_on_the_results": {"notes": ["With 2% less and more volume (steps of 0.02 in ln V), and the shape and atoms relaxed, the pressure changes by +1.12 and −1.04 GPa, which is a bulk modulus of 54.0 GPa. Each 1% of volume changes a by 0.47% and c by 0.05%.", "The r²SCAN gap changes by +24 meV when squeezed and by −24 meV when stretched, so dE/d ln V is −1.21 eV and dE/dP is 22.4 meV per GPa.", "The least direct gap changes by +51 meV when squeezed and by −48 meV when stretched, so its dE/d ln V is −2.48 eV and its dE/dP is 45.9 meV per GPa.", "The remaining notes are on the crystal's structure and ground state.", "At its size, the gap in r²SCAN is typically 20 to 40% too narrow, by our tests, and can be under half the real one."]}, "run_times": {"this_property": ["r²SCAN relaxation in a fixed cell, 5 runs (14 atoms, 5×5×5 k-mesh): from 7 s (1 step) to 16 s (3 steps) on 16 vCPUs, summing to 57 s.", "r²SCAN single point with band energies, 3 runs (14 atoms, 75 k-points, bands at 16 k-points): 14 to 15 s each on 4 vCPUs (AMD EPYC), summing to 44 s.", "Together these used 18 vCPU-minutes."]}}